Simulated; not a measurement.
{"formula": "TiNiCuGa", "space_group": "F-43m", "property": "orbital make-up of the electronic states", "method": {"name": "r²SCAN, with Löwdin's projections of the states", "program": "our DFT code", "known_error": "In our tests on 61 crystals, our DFT code and VASP agreed within 0.05 eV on a centre and 1 point on a share nine times in ten, but another choice of orbitals often changes a share by 10 to 60% of itself, and typically moves a centre by 0.1 eV, or by 0.3 for an early metal's d and 0.7 for a metal's p."}, "notes": ["Our DFT code projects the states on free atoms' orbitals, made orthogonal by Löwdin's method, and our own script averages over energy, so counts and shares are approximate.", "A shell's centre is the mean energy of the middle 80% of its filled states, over all its element's atoms, and its marks are the means around their 10% and 90% points. Its count includes its share of the bonds, so a formally empty shell has one too.", "Energies are from the Fermi level, and states are counted down to −12 eV, or −17 for Ti 3d, Ga 4s and Ga 4p. A shell may have gaps between its marks, so its centre is a mean and needn't be a level. Weight in a distant band can pull a mark far out, and the centre too.", "Densities of states are of both spins, and are converged to about 5%, except beside narrow peaks and in dips. Those at the Fermi level are averaged over about 0.1 eV, so beside a steep edge they take in its tail.", "The rest of the states lies in shells that aren't named, such as most elements' outer s, or in no orbital, as between the atoms. Most metals' empty p shells aren't projected on, so their neighbours' counts and shares take in part of that weight."], "structure": {"cell": {"a": 5.891}, "sites": [["Ti", "4a", 0, 0, 0], ["Ni", "4c", 0.25, 0.25, 0.25], ["Cu", "4d", 0.75, 0.75, 0.75], ["Ga", "4b", 0.5, 0.5, 0.5]], "relaxed_in": "r²SCAN", "starting_structure": "a calculated one from the Open Quantum Materials Database"}, "values": {"filled_shells": {"Ti 3d": {"electrons_per_atom": 3.0, "centre_eV": -2.22, "lower_mark_eV": -5.2, "upper_mark_eV": -0.3}, "Ni 3d": {"electrons_per_atom": 8.8, "centre_eV": -2.16, "lower_mark_eV": -3.5, "upper_mark_eV": -1.0}, "Cu 3d": {"electrons_per_atom": 9.7, "centre_eV": -3.7, "lower_mark_eV": -4.6, "upper_mark_eV": -2.3}, "Ga 4s": {"electrons_per_atom": 1.2, "centre_eV": -7.6, "lower_mark_eV": -9.3, "upper_mark_eV": -3.3}, "Ga 4p": {"electrons_per_atom": 2.9, "centre_eV": -3.54, "lower_mark_eV": -6.2, "upper_mark_eV": -0.7}}, "states_at_the_fermi_level_per_eV_per_atom": 0.41, "mean_states_per_eV_per_atom_in_ranges_from_the_fermi_level": {"−1.5 to 0 eV": 0.68, "−0.3 to 0 eV": 0.64, "0 to 0.3 eV": 0.28, "0 to 1.5 eV": 0.65}, "shares_at_the_fermi_level_percent": {"Ti 3d": 49, "Ni 3d": 22, "Ga 4p": 12, "Cu 3d": 9, "Ga 4s": 1, "the rest": 7}, "states_at_the_fermi_level_per_eV_per_atom_of_its_element": {"Ti 3d": 0.81, "Ni 3d": 0.37, "Cu 3d": 0.14, "Ga 4s": 0.01, "Ga 4p": 0.19}}, "ground_state": {"method": "r²SCAN", "program": "our DFT code", "energy_above_hull_meV_per_atom": 6, "magnetic_order": "none"}, "notes_on_the_results": {"notes": ["Within 1.5 eV of the Fermi level the density of states, per eV and atom and averaged over about 0.1 eV, is highest (1.94) at +1.40 eV. Within 1.5 eV of the Fermi level it is lowest (0.23) at +0.30 eV."]}, "run_times": {"this_property": ["Our DFT code, r²SCAN single point with density of states (4 atoms, 10×10×10 k-mesh, 19×19×19 k-mesh for the density of states): 22 s on 4 vCPUs (AMD EPYC)."]}}